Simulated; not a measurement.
{"material": "amorphous SiO₂/largely crystalline HfO₂ with an oxide layer of Sm, at 3.6×10¹⁴ cations/cm²", "family": "thinner and thicker dipole layers between amorphous silica and largely crystalline hafnia", "design": {"dopant": "Sm", "codopant": null, "share": 50, "cations": 4}, "added_cations_1e14_per_cm2": {"Sm": 3.63}, "method": "Learned potentials made this structure. NEP89 quenched the two films, and PET-MAD relaxed them, and then, with every mass set to 25 u, melted the middle of the stack at 5000 K, held it at 3200 K for 4.5 ps, cooled it to 1400 K in 9 ps and then to 100 K, and relaxed it. r²SCAN in our DFT code at 500 eV (PAW, Γ point, dipole correction) then relaxed it for up to 12 steps, towards 0.12 eV/Å. Atoms tagged 0 stayed where the potentials put them, and those tagged 2 moved as one body. The undoped stacks' and crystalline oxides' values were calculated beforehand in our DFT code, with the same PAW files. A threshold shift is the vacuum step of a blank, which is the same stack with a layer of HfO₂, less this stack's. The learned potential is poor for open 4f shells, so it melted Y in place of Sm, and only the DFT relaxation tells the two apart. There Sm is trivalent, with its 4f electrons held in the core, so their levels are left out of the gap. The blank's layer has as many cations as this one. What HSE06 adds to the blank is taken from a blank with eight. No cell was tested for whether bonds still join the silica to the hafnia.", "check_against_measurements": "At this dose the method failed its check. With La, Al and Y, mean shifts from the blank were 0.165 V off, where predicting no shift gives 0.166, though the three came out in the measured order. From the stack with no layer, which wasn't the check's zero, they were 0.05 V off. The measured values were interpolated or scaled from other doses, and the other elements and quantities are unchecked at this one. No measured shift was compared for Sm.", "limits": "There is no silicon channel, gate metal or fixed charge, and the layer was put at the interface by hand. The potentials have no explicit long-range electrostatics. PET-MAD's energies favour large dipoles more than r²SCAN's do, so it probably exaggerates differences between layers. The slab's free faces can set its gap. The melt's height is fixed by an assumed volume for each oxide, which the added thickness mostly repeats.", "note": "This is one small glass. Its step scatters from glass to glass by 0.6 to 1.2 V, depending on the layer, so only the mean of many is a prediction. A state's shares are as our DFT code divides it among the atoms, and another division would give other shares.", "caution": "Some of these results are doubtful; see the notes after them.", "zero_of_the_shifts": "The blank only adds HfO₂ to HfO₂, which should shift nothing, yet its vacuum step lies 0.21 ± 0.05 V from that of the stack with no layer, for an unknown cause. So the zero of these shifts is unsure by about that much, and those from the blank were mostly more negative than the measured ones.", "threshold_shift_of_all_cells_V": {"mean": -0.344, "standard_error": 0.074, "cells": 128, "mean_from_the_stack_with_no_layer": -0.13}, "r2SCAN": {"vacuum_step_hafnia_less_silica_eV": -1.916, "slab_gap_eV": 3.583, "highest_filled_state_shares": {"Si": 0.04, "O": 0.95, "Hf": 0.01, "Sm": 0.01}, "lowest_empty_state_shares": {"Si": 0.0, "O": 0.39, "Hf": 0.61, "Sm": 0.0}, "threshold_shift_V": 0.985, "largest_force_left_eV_per_angstrom": 0.106, "dopants": {"Sm": {"effective_coordination_number": 4.83, "oxygen_bond_angstrom": 2.308, "share_of_its_oxygens_on_Si": 0.69, "share_of_its_oxygens_on_Hf": 0.38}}, "Si_O_Si_bridges": 43, "oxygens_on_one_Si": 10, "O_O_bonds": 0}, "structure_from_the_learned_potentials": {"cell_angstrom": [10.5, 10.5, 27.0], "elements": "Si O Si O O Si Si O Si O O O O Si O Si O O O O Si O Si O O Si Si Si O O O O Si O O Si O O O Si O O O Si O Si O O O O O O O Si Si O O O O O O O Si Si Si O Si O O Si O O O Hf O O O Hf Hf O Hf O O O O O O O O O O Hf O O O Hf O O O Hf O O O O O Hf O O O Hf O Hf O Hf Hf O Hf O O O O O Hf Hf O Hf Hf O O O Hf O Hf Hf O O Hf O O O Hf O Hf Hf O O Sm O Sm Sm O Sm O O", "tags": "0000110001101111111110100001111010101101010011010100110011100000000011001221112122121221222111111121221122212212212212111222111122122112212221111111111111", "positions_angstrom": [[4.75, 7.036, 8.555], [2.42, 5.132, 5.809], [0.911, 1.338, 6.074], [9.968, 1.146, 5.305], [7.888, 0.806, 12.324], [7.3, 5.626, 9.179], [4.015, 5.354, 6.187], [6.361, 6.863, 8.765], [9.177, 10.267, 5.738], [10.268, 8.329, 9.711], [5.369, 0.367, 11.731], [8.077, 5.046, 7.908], [1.145, 2.747, 12.087], [4.068, 0.656, 10.763], [6.404, 4.501, 9.92], [9.495, 9.558, 10.478], [2.563, 4.364, 10.418], [8.372, 3.842, 11.493], [4.478, 0.675, 9.204], [2.228, 8.664, 9.252], [1.45, 4.695, 9.318], [4.184, 5.686, 7.796], [3.01, 8.301, 10.61], [8.884, 2.545, 8.02], [4.571, 6.675, 5.399], [6.017, 2.934, 6.162], [1.333, 4.062, 6.403], [6.682, 1.296, 11.426], [2.481, 7.443, 11.812], [8.555, 4.222, 14.455], [3.24, 9.825, 11.22], [9.097, 10.41, 7.378], [9.4, 5.022, 11.112], [2.568, 8.235, 5.418], [3.405, 2.02, 11.158], [8.727, 3.839, 7.046], [7.991, 9.062, 10.699], [6.904, 1.287, 9.795], [7.56, 3.459, 5.957], [9.817, 5.236, 14.129], [10.188, 4.301, 6.409], [6.141, 2.752, 11.898], [1.618, 2.688, 5.568], [0.97, 7.788, 8.771], [1.369, 6.25, 8.897], [8.888, 10.243, 13.082], [4.386, 8.223, 7.495], [10.08, 9.891, 12.009], [6.209, 0.022, 7.414], [9.728, 0.511, 9.73], [0.701, 8.116, 7.236], [10.209, 9.089, 5.217], [10.491, 4.484, 10.049], [2.589, 3.323, 11.717], [6.171, 10.5, 5.784], [0.667, 1.459, 7.674], [8.41, 6.127, 10.313], [3.348, 4.109, 12.89], [4.292, 7.421, 10.046], [5.818, 1.536, 5.322], [7.659, 10.104, 5.208], [1.819, 3.884, 7.924], [4.148, 8.184, 5.872], [5.887, 1.155, 8.523], [1.2, 8.951, 5.932], [4.926, 4.071, 5.769], [9.696, 1.158, 8.264], [5.078, 9.391, 5.282], [4.394, 5.642, 15.985], [6.758, 4.177, 11.502], [1.77, 10.483, 5.944], [5.759, 2.565, 7.732], [4.442, 4.079, 17.97], [4.563, 2.319, 21.368], [0.563, 9.323, 19.78], [5.321, 8.052, 12.709], [7.242, 5.827, 16.291], [5.582, 9.354, 17.583], [7.229, 7.569, 20.265], [8.196, 8.913, 13.677], [4.566, 5.818, 21.367], [3.42, 0.57, 21.79], [9.267, 1.979, 16.754], [5.862, 7.567, 21.737], [9.573, 6.549, 15.107], [0.565, 5.821, 19.779], [5.813, 9.322, 19.781], [4.267, 9.512, 15.858], [0.61, 4.069, 21.734], [8.339, 2.319, 19.976], [8.341, 5.819, 19.974], [3.124, 4.114, 16.468], [7.02, 7.635, 18.086], [1.613, 2.436, 16.128], [6.941, 3.98, 18.095], [5.685, 5.822, 17.613], [9.357, 0.689, 14.353], [1.394, 0.603, 18.014], [8.669, 4.069, 21.787], [0.502, 5.856, 17.675], [5.81, 2.32, 19.781], [3.421, 7.57, 21.789], [6.826, 2.247, 16.001], [1.756, 7.555, 18.178], [0.56, 2.318, 19.777], [9.815, 2.318, 21.364], [3.419, 4.07, 21.792], [4.521, 7.581, 17.701], [5.861, 4.068, 21.737], [9.818, 9.318, 21.368], [6.991, 0.551, 18.017], [9.814, 5.818, 21.364], [0.613, 0.57, 21.736], [8.09, 3.853, 16.326], [1.978, 4.069, 20.264], [3.091, 9.32, 19.977], [2.911, 0.594, 16.265], [5.814, 5.819, 19.78], [6.909, 9.26, 16.029], [9.731, 7.401, 17.703], [1.754, 4.078, 18.144], [8.672, 0.571, 21.792], [4.565, 9.319, 21.366], [7.228, 0.569, 20.266], [4.115, 2.351, 16.124], [0.48, 9.165, 17.698], [8.277, 7.656, 16.307], [1.874, 5.844, 16.261], [3.088, 2.32, 19.979], [3.092, 5.818, 19.977], [5.52, 2.257, 17.645], [5.861, 0.571, 21.739], [1.978, 0.568, 20.262], [3.07, 7.536, 16.254], [3.209, 7.516, 14.328], [8.34, 9.32, 19.983], [1.98, 7.569, 20.263], [4.378, 0.537, 17.892], [8.671, 7.566, 21.791], [0.612, 7.57, 21.735], [7.227, 4.069, 20.263], [9.753, 4.303, 17.445], [8.044, 0.512, 16.064], [0.411, 2.5, 17.697], [2.527, 0.638, 14.316], [6.288, 5.472, 12.335], [7.285, 7.615, 12.123], [0.584, 4.313, 14.414], [4.043, 6.177, 12.788], [0.724, 2.133, 14.012], [9.748, 5.772, 12.524], [3.882, 9.408, 13.549], [9.345, 9.606, 16.68], [1.772, 9.206, 16.23]]}, "structure_after_r2SCAN": {"cell_angstrom": [10.5, 10.5, 27.0], "elements": "Si O Si O O Si Si O Si O O O O Si O Si O O O O Si O Si O O Si Si Si O O O O Si O O Si O O O Si O O O Si O Si O O O O O O O Si Si O O O O O O O Si Si Si O Si O O Si O O O Hf O O O Hf Hf O Hf O O O O O O O O O O Hf O O O Hf O O O Hf O O O O O Hf O O O Hf O Hf O Hf Hf O Hf O O O O O Hf Hf O Hf Hf O O O Hf O Hf Hf O O Hf O O O Hf O Hf Hf O O Sm O Sm Sm O Sm O O", "tags": "0000110001101111111110100001111010101101010011010100110011100000000011001221112122121221222111111121221122212212212212111222111122122112212221111111111111", "positions_angstrom": [[4.75, 7.036, 8.555], [2.42, 5.132, 5.809], [0.911, 1.338, 6.074], [9.968, 1.146, 5.305], [7.774, 0.631, 12.408], [7.298, 5.619, 9.175], [4.015, 5.354, 6.187], [6.361, 6.863, 8.765], [9.177, 10.267, 5.738], [10.292, 8.344, 9.728], [5.292, 0.383, 11.687], [8.077, 5.046, 7.908], [1.162, 2.822, 12.017], [4.027, 0.691, 10.677], [6.428, 4.493, 9.954], [9.492, 9.564, 10.474], [2.58, 4.461, 10.426], [8.433, 3.834, 11.505], [4.463, 0.668, 9.138], [2.242, 8.646, 9.224], [1.462, 4.7, 9.302], [4.184, 5.686, 7.796], [3.017, 8.328, 10.59], [8.884, 2.545, 8.02], [4.571, 6.675, 5.399], [6.017, 2.934, 6.162], [1.333, 4.062, 6.403], [6.665, 1.23, 11.438], [2.542, 7.577, 11.885], [9.04, 4.216, 14.435], [3.184, 9.883, 11.126], [9.097, 10.41, 7.378], [9.442, 5.006, 11.056], [2.568, 8.235, 5.418], [3.383, 2.071, 11.012], [8.727, 3.839, 7.046], [8.001, 9.043, 10.688], [6.894, 1.254, 9.81], [7.56, 3.459, 5.957], [10.125, 5.408, 14.018], [10.188, 4.301, 6.409], [6.22, 2.705, 11.933], [1.618, 2.688, 5.568], [0.97, 7.788, 8.771], [1.346, 6.251, 8.898], [8.945, 10.242, 13.14], [4.386, 8.223, 7.495], [10.07, 9.89, 12.01], [6.209, 0.022, 7.414], [9.719, 0.523, 9.74], [0.701, 8.116, 7.236], [10.209, 9.089, 5.217], [10.498, 4.431, 9.986], [2.63, 3.354, 11.668], [6.171, 10.5, 5.784], [0.667, 1.459, 7.674], [8.436, 6.102, 10.281], [3.461, 4.008, 12.86], [4.279, 7.414, 10.049], [5.818, 1.536, 5.322], [7.659, 10.104, 5.208], [1.819, 3.884, 7.924], [4.148, 8.184, 5.872], [5.887, 1.155, 8.523], [1.2, 8.951, 5.932], [4.926, 4.071, 5.769], [9.696, 1.158, 8.264], [5.078, 9.391, 5.282], [4.636, 5.833, 15.948], [6.812, 4.135, 11.521], [1.77, 10.483, 5.944], [5.759, 2.565, 7.732], [4.69, 4.29, 17.955], [4.799, 2.526, 21.341], [0.799, 9.529, 19.752], [5.443, 8.061, 12.763], [7.477, 6.025, 16.17], [5.8, 9.532, 17.561], [7.465, 7.775, 20.238], [8.424, 8.871, 13.856], [4.802, 6.024, 21.34], [3.656, 0.776, 21.763], [9.546, 2.189, 16.648], [6.098, 7.774, 21.71], [9.749, 6.7, 14.938], [0.801, 6.028, 19.752], [6.05, 9.528, 19.754], [4.411, 9.654, 15.882], [0.846, 4.275, 21.707], [8.575, 2.525, 19.949], [8.578, 6.026, 19.947], [3.359, 4.31, 16.468], [7.257, 7.836, 18.004], [1.839, 2.706, 16.124], [7.203, 4.22, 18.071], [5.95, 6.039, 17.558], [9.403, 0.788, 14.308], [1.627, 0.806, 17.975], [8.906, 4.276, 21.76], [0.728, 6.056, 17.676], [6.047, 2.527, 19.754], [3.658, 7.776, 21.762], [7.053, 2.504, 16.004], [1.963, 7.768, 18.164], [0.796, 2.524, 19.75], [10.051, 2.524, 21.337], [3.655, 4.276, 21.765], [4.748, 7.758, 17.713], [6.097, 4.275, 21.71], [10.054, 9.525, 21.341], [7.234, 0.776, 18.016], [10.05, 6.024, 21.338], [0.849, 0.777, 21.709], [8.34, 4.085, 16.286], [2.214, 4.276, 20.236], [3.328, 9.527, 19.95], [3.118, 0.791, 16.253], [6.05, 6.025, 19.753], [7.074, 9.53, 15.981], [9.976, 7.582, 17.486], [1.989, 4.268, 18.147], [8.908, 0.778, 21.765], [4.801, 9.526, 21.339], [7.464, 0.776, 20.239], [4.336, 2.536, 16.12], [0.66, 9.364, 17.659], [8.513, 7.903, 16.085], [2.099, 6.016, 16.291], [3.325, 2.527, 19.952], [3.328, 6.025, 19.95], [5.744, 2.47, 17.63], [6.098, 0.777, 21.712], [2.214, 0.775, 20.235], [3.261, 7.747, 16.294], [3.265, 7.618, 14.382], [8.576, 9.526, 19.956], [2.216, 7.776, 20.236], [4.627, 0.736, 17.876], [8.907, 7.773, 21.764], [0.848, 7.777, 21.708], [7.464, 4.276, 20.236], [9.99, 4.501, 17.419], [8.225, 0.746, 16.086], [0.643, 2.706, 17.677], [2.634, 0.838, 14.352], [6.36, 5.398, 12.402], [7.436, 7.539, 12.204], [1.012, 4.668, 14.219], [4.081, 6.161, 12.876], [0.759, 2.374, 14.052], [9.85, 5.831, 12.405], [3.875, 9.498, 13.457], [9.522, 9.826, 16.663], [1.929, 9.391, 16.2]]}, "notes_on_the_results": {"known_limit": "Where our DFT code holds a lanthanide's 4f shell in the core, it uses pslibrary's PAW files with an added f projector. That projector was set by agreement with VASP, so a repeat in VASP isn't wholly independent. "}, "run_times": ["melt and quench of 2 cells with the learned potential PET-MAD, 64 runs (154 atoms): 2,962 to 6,970 s each on 4 vCPUs (AMD EPYC).", "r²SCAN relaxation in our DFT code, 128 runs (154 atoms): 125 to 928 s each on 16 vCPUs (AMD EPYC, Intel Xeon).", "HSE06 single point in our DFT code, 4 runs (154 atoms): 391 to 704 s each on 16 vCPUs (AMD EPYC, Intel Xeon)."]}